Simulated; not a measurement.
{"formula": "Li7SbO6", "space_group": "R3", "property": "relaxed structure and formation energy", "method": {"name": "r²SCAN", "program": "dft", "known_error": "On oxides and halides in our tests, it missed measured formation enthalpies by 0.07 eV per atom and volumes by 1% on average. Its competing phases and elements may have used any of our builds. Put on one zero, their energies agreed within 0.13 meV per atom in nine of ten, but about one magnetic run in fifty ended in another state."}, "notes": ["A learned potential took the relaxation's first steps, and DFT finished it. No distortion of lower symmetry was looked for, except any that an order of spins or orbitals brings, so the crystal may be unstable against one.", "The values with spin–orbit coupling rest on a further run, with no atom moved. All the others leave it out.", "The hull is built from a list of measured and predicted phases of these elements, in the same method. Most of those were relaxed by a learned potential and then loosely by DFT, which in a few left the potential's cell as it was.", "A label such as Li1 counts that element's sites, in the structure's order.", "The formation energy is relative to bcc Li, rhombohedral Sb and O₂ molecules.", "A real form can lie above another if it is made at high pressure or temperature. DFT can also misrank two forms, as r²SCAN puts rutile above anatase, and hcp Co above bcc.", "The gap in r²SCAN is typically 20 to 30% too narrow, by our tests."], "values": {"formation_energy_eV_per_atom": -2.003, "energy_above_hull_meV_per_atom": 23, "cohesive_energy_eV_per_atom": 4.19, "band_gap_eV": 4.57, "gap_is_direct": false, "least_direct_gap_eV": 4.69, "density_g_per_cm3": 3.45, "volume_Å3_per_atom": 9.17, "magnetic_order": "none", "formation_energy_with_spin_orbit_eV_per_atom": -2.0, "band_gap_with_spin_orbit_eV": 4.57, "least_direct_gap_with_spin_orbit_eV": 4.69, "dimensions_of_bonding": 3, "is_polar": true, "nearest_neighbours_Å": {"Li–O": 1.85, "Sb–O": 1.99}, "neighbours": {"Li1": "6 O (3 at 2.07 and 3 at 2.40 Å) [LiO₆ octahedron, uneven bonds, angles 76 to 99°]", "Li2": "4 O at 1.85 to 2.01 Å [LiO₄, with angles of 88 to 129°]", "Li3": "4 O (1 at 1.94, 1 at 1.96 and 2 at 1.97 Å) [LiO₄, with angles of 93 to 139°]", "Sb": "6 O (3 at 1.99 and 3 at 2.02 Å) [SbO₆ octahedron, angles 87 to 96°]", "O1": "5 Li (4 at 1.85 to 2.00 and 1 at 2.40 Å) and 1 Sb at 1.99 Å", "O2": "5 Li at 1.94 to 2.07 Å and 1 Sb at 2.02 Å"}, "shortest_distances_of_other_pairs_Å": {"Li–Li": 2.36, "Li–Sb": 2.68}, "lowest_mixture_of_other_formulas": [{"formula": "Li5SbO5", "space_group": "C2/m", "share_of_atoms": 0.786, "formation_energy_eV_per_atom": -2.038, "structure_is_from": "the Materials Project"}, {"formula": "Li2O", "space_group": "Fm-3m", "share_of_atoms": 0.214, "formation_energy_eV_per_atom": -1.982, "structure_is_from": "the Materials Project"}], "energy_above_that_mixture_meV_per_atom": 23}, "measured": ["Measured: volume 9.05 Å³/atom (diffraction)."], "structure": {"cell": {"a": 5.535, "c": 14.513}, "sites": [["Li", "3a", 0, 0, 0], ["Li", "9b", 0.0058, 0.3906, 0.4609], ["Li", "9b", 0.0161, 0.7322, 0.565], ["Sb", "3a", 0, 0, 0.3475], ["O", "9b", 0.0484, 0.6738, 0.0962], ["O", "9b", 0.0573, 0.3538, 0.9325]], "relaxed_in": "r²SCAN", "before_relaxation": {"source": "a calculated one from the Materials Project", "space_group": "R3", "cell": {"a": 5.629, "c": 14.723}, "sites": [["Li", "3a", 0, 0, 0], ["Li", "9b", 0.0062, 0.3903, 0.4592], ["Li", "9b", 0.0163, 0.7327, 0.5644], ["Sb", "3a", 0, 0, 0.346], ["O", "9b", 0.0491, 0.6741, 0.0945], ["O", "9b", 0.0579, 0.3542, 0.9313]]}}, "notes_on_the_results": {"notes": ["Through its 6 O, Li1 shares edges with 6 Li and 3 Sb, and corners with 12 Li (Li–O–Li 115 to 152°). Through their 4 O, Li2 and Li3 each share edges with 4 Li and 1 Sb, and corners with 8 Li (Li–O–Li 85 to 152°) and 2 Sb. Through its 6 O, Sb shares edges with 9 Li, and corners with 12 Li.", "Another structure of this formula, one from the Materials Project in space group P1, lies 17 meV per atom below the crystal. That structure has a formation energy of −2.020 eV per atom and 9.0 Å³ per atom, and is listed with 14 atoms in its primitive cell. On its own mesh of k-points, that structure's gap is 4.5 eV in r²SCAN.", "The relaxed crystal is itself among the listed phases, one from the Materials Project, and the Materials Project or the COD lists a sample in its space group.", "No moments survive from a start with parallel spins.", "The band gap is indirect, from a point near k = (0.28, −0.14, 0.67) to Γ. The least direct gap lies at Γ. Here k is in the reciprocal axes of the conventional cell."]}, "run_times": {"relaxation_and_ground_state": ["r²SCAN single point, 3 runs (14 atoms): from 6 s (4×4×4 k-mesh) to 15 s (7×7×7 k-mesh) on 4 vCPUs (AMD EPYC), summing to 34 s.", "r²SCAN relaxation (14 atoms, 4×4×4 k-mesh, 4 steps): 8 s on 4 vCPUs (AMD EPYC).", "r²SCAN single point with band energies, 2 runs (14 atoms, 4×4×4 k-mesh): 11 s (bands at 22 k-points) and 19 s (bands at 89 k-points) on 4 vCPUs (AMD EPYC).", "r²SCAN+SOC single point with band energies (14 atoms, 4×4×4 k-mesh, bands at 10 k-points): 6 s on 16 vCPUs (AMD EPYC).", "Together these used 6.4 vCPU-minutes."]}}